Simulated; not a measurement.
{"formula": "Pd4PtAu4", "space_group": "I4/mmm", "property": "Bader charges", "method": {"name": "r²SCAN, with Bader's analysis of the density", "program": "our DFT code", "known_error": "In our tests on over 100 crystals, our DFT code's and VASP's mean charges of an element differed by 0.01 e in the median, and by about 0.3 e at most, in perchlorates, where our DFT code's match a calculation with all the electrons."}, "notes": ["A Bader charge is not an oxidation state: in a salt it's usually smaller, and in an alloy it also counts how the atoms share the space.", "Our own script averages the atoms' charges, and gives any maximum of the density on a bond between two like atoms of a non-metal or metalloid to those atoms.", "Electrons between the atoms, as in an electride, count as an atom's unless the density has a maximum there.", "The values leave out spin–orbit coupling."], "structure": {"cell": {"a": 8.547, "c": 3.958}, "sites": [["Pd", "8h", 0.3352, 0.3352, 0], ["Pt", "2a", 0, 0, 0], ["Au", "8i", 0.3289, 0, 0]], "relaxed_in": "r²SCAN", "starting_structure": "a calculated one from the Alexandria database"}, "values": {"mean_charges_e": {"Pd": 0.09, "Pt": -0.15, "Au": -0.05}, "mean_basin_volumes_Å3": {"Pd": 14.9, "Pt": 17.0, "Au": 17.0}}, "ground_state": {"method": "r²SCAN", "program": "our DFT code", "energy_above_hull_meV_per_atom": 34, "magnetic_order": "none"}, "run_times": {"this_property": ["Our DFT code, r²SCAN single point with Bader charges (9 atoms, 648 k-points): 24 s on 4 vCPUs (AMD EPYC)."]}}